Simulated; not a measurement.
{"title": "Ligand's swap with surface hydrogen, on Ge(100)-(2×1), with one H on each dimer atom: SiCl₄ swaps Cl for the hydrogen of Ge–H", "sort": "ligand's swap with surface hydrogen", "process": "Steps of this sort occur in area-selective deposition. These molecules and this surface are one of many combinations that were calculated for comparison, and need not be a working process.", "equation": "Ge–H* + SiCl₄ → Ge–Cl* + SiHCl₃", "notation": "A star marks what is bound to the surface.", "surface": "Ge(100)-(2×1), with one H on each dimer atom", "molecules": ["SiCl₄, silicon tetrachloride"], "series": [{"series": "on several surfaces: SiCl₄ swaps Cl for the hydrogen of X–H", "what_changes": "the surface", "here": "Ge(100)-(2×1), with one H on each dimer atom"}, {"series": "on Ge(100)-(2×1), with one H on each dimer atom: MCl₄ swaps Cl for the hydrogen of Ge–H", "what_changes": "the central atom M", "here": "Si"}, {"series": "on Ge(100)-(2×1), with one H on each dimer atom: a precursor of Si swaps Cl for the hydrogen of Ge–H", "what_changes": "the rest of the precursor", "here": "SiCl₄"}], "method": {"slab": "The slab was cut from the bulk crystal, with 7 atomic layers and an H-capped back. The lowest 2 layers and their H are held. The cell has r²SCAN+rVV10's own lattice constants. For this record DFT relaxed all but the 32 held atoms of the slab's 80 (Ge₅₆H₂₄), in a periodic cell of 11.31 by 11.31 Å at 90° (1.28 nm²) that is 27.5 Å high.", "dft": "Plane-wave PAW DFT in our DFT code, with a cutoff of 510 eV (around which the plane waves fade out), a 2×2 mesh of k-points shifted from Γ by 0.5 and 0.5 of a step, Gaussian smearing of 0.01 eV and a dipole correction. Each gas is one molecule in a box, at the same cutoff. Structures were converged on r²SCAN+rVV10's own forces, to 0.03 eV/Å unless a doubt says otherwise, by our optimiser, in which a learned potential only chooses the next point. Each energy is then a single point with a search for lower electronic states, magnetic ones included. The values in HSE06-D3(BJ), rev-vdW-DF2, RPBE and ωB97M-V are such single points on r²SCAN+rVV10's structures, and not those methods' own minima or saddles. RPBE has no dispersion term, so can put a state that dispersion binds, as it does a large adsorbed molecule, far too high. The values on a finer k-mesh are single points on the same structures. VASP 6.6.1 repeated r²SCAN+rVV10's single points, with its own PAW datasets and a cutoff of 600 eV.", "search": "Paths were searched with the potential PET-MAD (PET-MAD-S 1.6, learned from r²SCAN without spin), with D3(BJ) added. From 2 choices of reacting atoms it relaxed 224 poses with the bonds half made, tried to climb from 32 of them to saddles, and drove the bonds from 20 other starts, and found 33 paths, repeats included. A second learned potential made 158 further searches for saddles and relaxed 200 poses of the adsorbed gas. 6 of the lowest paths were then tried in DFT. The record gives one that runs downhill from the gas if there is one, and otherwise the lowest, preferring those without side reactions. Each saddle has a negative curvature in DFT, and was followed down on both sides. A lower path, or another reaction altogether, may exist. Any barrier between the gas and the path's start wasn't searched for in DFT.", "clusters": "A value “on a cluster” is the slab's in ωB97M-V, plus the named method's less ωB97M-V's on H10Cl4Ge4Si, which is cut from each structure around the reacting atoms, with H on its 8 cut bonds. A gas is its own cluster. Those runs are our DFT code's, all-electron and scalar-relativistic, with the functionals in x2c-TZVPPall with added diffuse functions, and with no counterpoise correction. CCSD(T) is on restricted Hartree–Fock orbitals, with a frozen core and frozen natural orbitals, in x2c-TZVPPall, and MP2 adds the step to x2c-QZVPPall with diffuse functions, without extrapolating. Whatever the cluster leaves out, such as most of a molecule's binding by dispersion, stays the hybrid's. As a test of the cut, the change from r²SCAN+rVV10 to ωB97M-V in the barrier differs by 0.00 eV between cluster and slab, or 0% of that value.", "zero_point_terms": "They are harmonic, from the vibrations of 11 atoms at and around the reacting bonds, with all the others held. Each is for r²SCAN+rVV10's own states, and needn't suit a method whose value is between others.", "warnings": "The optimiser's points go through the program's interface for dynamics, which can warn of a trajectory's energy whenever the search jumps to an unrelated structure. A real change of electronic state at a given structure shows against its single point, and is then listed as a doubt."}, "known_errors": ["This sort of step hasn't been checked against measurements. Where 17 of our saddles' energies from the gas were set against experiments, mostly for small molecules on silicon and metals, r²SCAN+rVV10 was off by 0.38 eV on average (70% of their mean size), and too low in 16. On the same structures the error was 0.30 eV (55%) in rev-vdW-DF2, 0.28 eV (51%) in RPBE.", "In 97 random steps of this kind, searched with one potential, a second search with twice the tries found a path more than 0.1 eV lower, or one with no barrier, in 16, where barriers averaged 0.9 eV. Three slower ones hadn't ended, and neither search can find a mechanism that wasn't among its routes.", "On our structures, mostly of non-metals, VASP's single points repeated 133 of r²SCAN+rVV10's barriers to 0.008 eV on average (1% of their mean size), and 159 reaction energies to 0.012 eV (1%). A finer k-mesh moved such values by under 0.01 eV on average (under 1%), and by 0.17 eV at most.", "Energies are electronic ones, extrapolated to no smearing, with no zero-point, thermal or entropy terms and no spin–orbit coupling. They hold for this slab and coverage, and the slab's size wasn't varied for this case."], "reacting_bonds": {"site_and_mechanism": "at a GeH bonded to three Ge", "bonds_to_form": ["Ge50–Cl82", "Si81–H74"], "bonds_to_break": ["Ge50–H74"], "bonds_free_to_break_or_stay": ["Si81–Cl82"]}, "outcome": "One saddle was found on the path.", "values": [{"quantity": "barrier", "definition": "The energy of the saddle less that of the path's start.", "eV": {"r²SCAN+rVV10": 1.5, "CCSD(T) on a cluster": 1.77, "HSE06-D3(BJ)": 1.43, "rev-vdW-DF2": 1.31, "RPBE": 1.71, "ωB97M-V": 1.68, "r²SCAN+rVV10 on a finer k-mesh": 1.49, "r²SCAN+rVV10 in VASP": 1.51}, "agreement": "The slab's 4 methods with dispersion span 0.37 eV, or 25% of r²SCAN+rVV10's value.", "zero_point_term_to_add_eV": {"r²SCAN+rVV10": 0.0}}, {"quantity": "saddle's energy from the gas", "definition": "The energy of the saddle less that of the reactants apart. It's negative where the saddle lies below the gas's level.", "eV": {"r²SCAN+rVV10": 1.16, "CCSD(T) on a cluster": 1.34, "HSE06-D3(BJ)": 0.93, "rev-vdW-DF2": 1.02, "RPBE": 2.1, "ωB97M-V": 1.23, "r²SCAN+rVV10 on a finer k-mesh": 1.16, "r²SCAN+rVV10 in VASP": 1.16}, "agreement": "The slab's 4 methods with dispersion agree on the sign, and span 0.30 eV, or 26% of r²SCAN+rVV10's value. RPBE, without dispersion, has the same sign as r²SCAN+rVV10.", "zero_point_term_to_add_eV": {"r²SCAN+rVV10": 0.02}}, {"quantity": "reverse barrier", "definition": "The energy of the saddle less that of the path's end.", "eV": {"r²SCAN+rVV10": 1.38, "CCSD(T) on a cluster": 1.61, "HSE06-D3(BJ)": 1.35, "rev-vdW-DF2": 1.3, "RPBE": 1.83, "ωB97M-V": 1.52, "r²SCAN+rVV10 on a finer k-mesh": 1.38, "r²SCAN+rVV10 in VASP": 1.4}, "agreement": "The slab's 4 methods with dispersion span 0.22 eV, or 16% of r²SCAN+rVV10's value.", "zero_point_term_to_add_eV": {"r²SCAN+rVV10": -0.01}}, {"quantity": "largest rise", "definition": "Each method's own largest rise from one state to a later one, between the reactants and the products, among the states that it calculated. In r²SCAN+rVV10 it's from the path's start to the saddle.", "eV": {"r²SCAN+rVV10": 1.5, "CCSD(T) on a cluster": 1.77, "HSE06-D3(BJ)": 1.43, "rev-vdW-DF2": 1.31, "RPBE": 2.1, "ωB97M-V": 1.68, "r²SCAN+rVV10 on a finer k-mesh": 1.49, "r²SCAN+rVV10 in VASP": 1.51}, "agreement": "The slab's 4 methods with dispersion span 0.37 eV, or 25% of r²SCAN+rVV10's value.", "zero_point_term_to_add_eV": {"r²SCAN+rVV10": 0.0}}, {"quantity": "adsorption energy", "definition": "The energy of the path's start less that of the reactants apart. It's negative where the gas binds, before it reacts. Only places near the reacting sites were searched.", "eV": {"r²SCAN+rVV10": -0.34, "CCSD(T) on a cluster": -0.43, "HSE06-D3(BJ)": -0.5, "rev-vdW-DF2": -0.29, "RPBE": 0.39, "ωB97M-V": -0.44, "r²SCAN+rVV10 on a finer k-mesh": -0.34, "r²SCAN+rVV10 in VASP": -0.35}, "agreement": "The slab's 4 methods with dispersion agree on the sign, and span 0.21 eV, or 62% of r²SCAN+rVV10's value. RPBE, without dispersion, has the opposite sign to r²SCAN+rVV10.", "zero_point_term_to_add_eV": {"r²SCAN+rVV10": 0.02}}, {"quantity": "reaction energy", "definition": "The energy of the products apart less that of the reactants apart. It's negative where the step releases energy. The surface after was relaxed from this path's end, and may not be in its lowest form.", "eV": {"r²SCAN+rVV10": 0.08, "CCSD(T) on a cluster": 0.1, "HSE06-D3(BJ)": 0.01, "rev-vdW-DF2": -0.01, "RPBE": 0.03, "ωB97M-V": 0.09, "r²SCAN+rVV10 on a finer k-mesh": 0.08, "r²SCAN+rVV10 in VASP": 0.07}, "agreement": "The slab's 4 methods with dispersion lie on both sides of zero, and span 0.10 eV.", "zero_point_term_to_add_eV": {"r²SCAN+rVV10": 0.02}}, {"quantity": "reaction energy before anything leaves", "definition": "The energy of the path's end less that of the reactants apart.", "eV": {"r²SCAN+rVV10": -0.22, "CCSD(T) on a cluster": -0.27, "HSE06-D3(BJ)": -0.42, "rev-vdW-DF2": -0.27, "RPBE": 0.27, "ωB97M-V": -0.28, "r²SCAN+rVV10 on a finer k-mesh": -0.22, "r²SCAN+rVV10 in VASP": -0.24}, "agreement": "The slab's 4 methods with dispersion agree on the sign, and span 0.20 eV, or 91% of r²SCAN+rVV10's value. RPBE, without dispersion, has the opposite sign to r²SCAN+rVV10.", "zero_point_term_to_add_eV": {"r²SCAN+rVV10": 0.03}}, {"quantity": "desorption energy of what leaves", "definition": "The energy of the products apart less that of the path's end. It includes the surface's relaxation afterwards, and no barrier to it was searched for.", "eV": {"r²SCAN+rVV10": 0.3, "CCSD(T) on a cluster": 0.37, "HSE06-D3(BJ)": 0.43, "rev-vdW-DF2": 0.27, "RPBE": -0.24, "ωB97M-V": 0.37, "r²SCAN+rVV10 on a finer k-mesh": 0.3, "r²SCAN+rVV10 in VASP": 0.32}, "agreement": "The slab's 4 methods with dispersion agree on the sign, and span 0.16 eV, or 53% of r²SCAN+rVV10's value. RPBE, without dispersion, has the opposite sign to r²SCAN+rVV10.", "zero_point_term_to_add_eV": {"r²SCAN+rVV10": -0.01}}], "rate_constants": {"about": "log₁₀ of rates in s⁻¹ over one saddle at one site, by harmonic transition-state theory. Each takes its method's energies, and r²SCAN+rVV10's quantum vibrations of the atoms that the zero-point terms cover, with those under 50 cm⁻¹ raised to that. The spread is that of the methods with dispersion. It isn't the whole error, since tunnelling, other paths, anharmonic motion and the other atoms' entropy are left out. None is given where a barrier is too low for the theory, or from a molecule that the method binds by under 3kT. They haven't been checked against measurements, and aren't rates of growth or etching.", "tables": [{"of": "From the gas over the saddle. It's for a free site and an ideal gas at 1 Torr, and holds while adsorbed molecules mostly desorb again. None is given where they would mostly fill the site.", "rates": [{"celsius": 100, "log10_per_second": {"r²SCAN+rVV10": -15.2, "CCSD(T) on a cluster": -17.6, "HSE06-D3(BJ)": -12.1, "rev-vdW-DF2": -13.3, "RPBE": -27.9, "ωB97M-V": -16.2}, "spread_in_decades": 5.5}, {"celsius": 200, "log10_per_second": {"r²SCAN+rVV10": -11.6, "CCSD(T) on a cluster": -13.5, "HSE06-D3(BJ)": -9.2, "rev-vdW-DF2": -10.2, "RPBE": -21.7, "ωB97M-V": -12.4}, "spread_in_decades": 4.3}, {"celsius": 300, "log10_per_second": {"r²SCAN+rVV10": -9.3, "CCSD(T) on a cluster": -10.9, "HSE06-D3(BJ)": -7.3, "rev-vdW-DF2": -8.1, "RPBE": -17.6, "ωB97M-V": -10.0}, "spread_in_decades": 3.6}, {"celsius": 400, "log10_per_second": {"r²SCAN+rVV10": -7.7, "CCSD(T) on a cluster": -9.0, "HSE06-D3(BJ)": -5.9, "rev-vdW-DF2": -6.6, "RPBE": -14.7, "ωB97M-V": -8.2}, "spread_in_decades": 3.1}]}, {"of": "From the path's start over the saddle. The molecule can desorb instead, so this doesn't rank gases by how readily they react.", "rates": [{"celsius": 100, "log10_per_second": {"r²SCAN+rVV10": -8.0, "CCSD(T) on a cluster": -11.7, "HSE06-D3(BJ)": -7.2, "rev-vdW-DF2": -5.5, "RPBE": null, "ωB97M-V": -10.5}, "spread_in_decades": 6.2}, {"celsius": 200, "log10_per_second": {"r²SCAN+rVV10": -3.7, "CCSD(T) on a cluster": -6.6, "HSE06-D3(BJ)": -3.1, "rev-vdW-DF2": -1.8, "RPBE": null, "ωB97M-V": -5.7}, "spread_in_decades": 4.8}, {"celsius": 300, "log10_per_second": {"r²SCAN+rVV10": -0.9, "CCSD(T) on a cluster": -3.3, "HSE06-D3(BJ)": -0.4, "rev-vdW-DF2": 0.7, "RPBE": null, "ωB97M-V": -2.5}, "spread_in_decades": 4.0}, {"celsius": 400, "log10_per_second": {"r²SCAN+rVV10": 1.0, "CCSD(T) on a cluster": -1.0, "HSE06-D3(BJ)": 1.5, "rev-vdW-DF2": 2.4, "RPBE": null, "ωB97M-V": -0.3}, "spread_in_decades": 3.4}]}, {"of": "Backwards from the path's end over the saddle. The molecule can desorb instead, so this doesn't rank gases by how readily they react.", "rates": [{"celsius": 100, "log10_per_second": {"r²SCAN+rVV10": -6.9, "CCSD(T) on a cluster": -9.9, "HSE06-D3(BJ)": -6.5, "rev-vdW-DF2": -5.8, "RPBE": null, "ωB97M-V": -8.7}, "spread_in_decades": 4.1}, {"celsius": 200, "log10_per_second": {"r²SCAN+rVV10": -3.0, "CCSD(T) on a cluster": -5.4, "HSE06-D3(BJ)": -2.7, "rev-vdW-DF2": -2.1, "RPBE": null, "ωB97M-V": -4.4}, "spread_in_decades": 3.3}, {"celsius": 300, "log10_per_second": {"r²SCAN+rVV10": -0.5, "CCSD(T) on a cluster": -2.4, "HSE06-D3(BJ)": -0.2, "rev-vdW-DF2": 0.3, "RPBE": null, "ωB97M-V": -1.6}, "spread_in_decades": 2.7}, {"celsius": 400, "log10_per_second": {"r²SCAN+rVV10": 1.3, "CCSD(T) on a cluster": -0.4, "HSE06-D3(BJ)": 1.6, "rev-vdW-DF2": 1.9, "RPBE": null, "ωB97M-V": 0.3}, "spread_in_decades": 2.3}]}]}, "notes": ["A separate search over sites and conformers found no product of this equation alone that lies more than 0.05 eV below this path's."], "states": {"about": "All of these are r²SCAN+rVV10's, unless a key names another method. An atom's number is its place in the cell, and a bonded neighbour is any atom within about 1.3 times the sum of the covalent radii, which at a saddle can be a mere contact. Energies count from the surface before the step, with any arriving gas far away. An imaginary wavenumber is from DFT's curvature along a direction that the optimiser's model gave, so its size is a lower limit. Stiff vibrations are the harmonic ones above 1300 cm⁻¹, of the atoms around the reacting bonds alone. Bader's charges are left out where their basins were doubtful, and on a slab with covalent bonds between like atoms, where their signs can mislead. Löwdin's are on another scale, and are too positive by the electrons that their orbitals miss, as their mean shows. A slab's gap and edges are those of the whole thin slab at its k-points, surface states and underside included, so they aren't the material's own. Those points omit Γ, so they can overstate even the slab's gap, and serve only to compare states. Where a molecule has no bound empty level, its LUMO is a state of its box. The dipole is the whole cell's, and is positive where its positive end is on top.", "in_order": [{"state": "the surface before the step", "is": "a minimum", "lengths_Å": {"Ge50–H74": 1.54}, "stiff_vibrations_per_cm": [2048, 2056], "bonded_neighbours_Å": {"Ge50": "H74 1.54, Ge42 2.45, Ge47 2.45, Ge53 2.50", "H74": "Ge50 1.54"}, "loewdin_charges_e": {"Ge50": 0.1, "H74": -0.02, "mean of all atoms": 0.03}, "gap_eV": {"r²SCAN+rVV10": 1.39, "HSE06-D3(BJ)": 1.79}, "band_edges_from_the_vacuum_eV": {"r²SCAN+rVV10": {"highest_filled": -4.93, "lowest_empty": -3.54}, "HSE06-D3(BJ)": {"highest_filled": -5.11, "lowest_empty": -3.32}}, "dipole_e_Å": -0.01}, {"state": "the arriving gas", "is": "a molecule of SiCl₄", "lengths_Å": {"Si81–Cl82": 2.02}, "bonded_neighbours_Å": {"Si81": "Cl85 2.02, Cl84 2.02, Cl83 2.02, Cl82 2.02", "Cl82": "Si81 2.02"}, "loewdin_charges_e": {"Si81": 1.19, "Cl82": -0.2, "mean of all atoms": 0.08}, "homo_lumo_gap_eV": {"r²SCAN+rVV10": 7.08, "HSE06-D3(BJ)": 7.89}}, {"state": "the path's start", "is": "a minimum", "energy_eV": -0.34, "lengths_Å": {"Ge50–Cl82": 4.73, "Si81–H74": 3.07, "Ge50–H74": 1.53, "Si81–Cl82": 2.02}, "stiff_vibrations_per_cm": [2050, 2093], "bonded_neighbours_Å": {"Ge50": "H74 1.53, Ge47 2.45, Ge42 2.45, Ge53 2.48", "H74": "Ge50 1.53", "Si81": "Cl82 2.02, Cl85 2.02, Cl84 2.03, Cl83 2.03", "Cl82": "Si81 2.02"}, "loewdin_charges_e": {"Ge50": 0.1, "H74": -0.04, "Si81": 1.16, "Cl82": -0.19, "mean of all atoms": 0.03}, "gap_eV": {"r²SCAN+rVV10": 1.39, "HSE06-D3(BJ)": 1.79}, "dipole_e_Å": 0.01}, {"state": "the saddle", "is": "a saddle", "energy_eV": 1.16, "lengths_Å": {"Ge50–Cl82": 2.55, "Si81–H74": 1.56, "Ge50–H74": 1.98, "Si81–Cl82": 2.21}, "angles_deg": {"H74–Ge50–Cl82": 66, "Si81–Cl82–Ge50": 84, "Ge50–H74–Si81": 128, "Cl82–Si81–H74": 82}, "imaginary_wavenumber_per_cm": 122, "stiff_vibrations_per_cm": [1712, 2069], "bonded_neighbours_Å": {"Ge50": "Ge47 2.46, Ge42 2.46, Ge53 2.53, Cl82 2.55", "H74": "Si81 1.56", "Si81": "H74 1.56, Cl85 2.09, Cl83 2.10, Cl84 2.10, Cl82 2.21", "Cl82": "Si81 2.21, Ge50 2.55"}, "loewdin_charges_e": {"Ge50": 0.28, "H74": -0.16, "Si81": 1.04, "Cl82": -0.17, "mean of all atoms": 0.03}, "gap_eV": {"r²SCAN+rVV10": 1.33, "HSE06-D3(BJ)": 1.73}, "dipole_e_Å": -0.57}, {"state": "the path's end", "is": "a minimum", "energy_eV": -0.22, "lengths_Å": {"Ge50–Cl82": 2.2, "Si81–H74": 1.47, "Ge50–H74": 4.55, "Si81–Cl82": 4.08}, "stiff_vibrations_per_cm": [2067, 2297], "bonded_neighbours_Å": {"Ge50": "Cl82 2.20, Ge47 2.45, Ge42 2.45, Ge53 2.51", "H74": "Si81 1.47", "Si81": "H74 1.47, Cl84 2.03, Cl85 2.03, Cl83 2.04", "Cl82": "Ge50 2.20"}, "loewdin_charges_e": {"Ge50": 0.31, "H74": -0.1, "Si81": 1.06, "Cl82": -0.27, "mean of all atoms": 0.03}, "gap_eV": {"r²SCAN+rVV10": 1.4, "HSE06-D3(BJ)": 1.8}, "dipole_e_Å": -0.33}, {"state": "the surface after the step", "is": "a minimum", "lengths_Å": {"Ge50–Cl82": 2.19}, "stiff_vibrations_per_cm": [2065], "bonded_neighbours_Å": {"Ge50": "Cl82 2.19, Ge42 2.45, Ge47 2.45, Ge53 2.51", "Cl82": "Ge50 2.19"}, "loewdin_charges_e": {"Ge50": 0.31, "Cl82": -0.27, "mean of all atoms": 0.03}, "gap_eV": {"r²SCAN+rVV10": 1.4, "HSE06-D3(BJ)": 1.79}, "band_edges_from_the_vacuum_eV": {"r²SCAN+rVV10": {"highest_filled": -5.23, "lowest_empty": -3.83}, "HSE06-D3(BJ)": {"highest_filled": -5.42, "lowest_empty": -3.63}}, "dipole_e_Å": -0.23}, {"state": "the leaving gas", "is": "a molecule of SiHCl₃", "lengths_Å": {"Si81–H74": 1.47}, "stiff_vibrations_per_cm": [2305], "bonded_neighbours_Å": {"H74": "Si81 1.47", "Si81": "H74 1.47, Cl85 2.03, Cl83 2.03, Cl84 2.03"}, "loewdin_charges_e": {"H74": -0.08, "Si81": 1.09, "mean of all atoms": 0.07}, "homo_lumo_gap_eV": {"r²SCAN+rVV10": 7.45, "HSE06-D3(BJ)": 8.21}}]}, "structures": {"about": "Positions in Å of the reacting groups and the atoms that hold them, with the vacuum along +z. The slab is periodic in its plane, so two bonded atoms may be printed a cell apart. The minima and saddles are r²SCAN+rVV10's.", "the path's start": "Ge42 7.16 6.99 14.01; Ge47 9.98 9.81 14.01; Ge50 9.05 7.92 15.25; Ge53 10.81 6.16 15.23; H74 8.74 8.23 16.72; Si81 7.07 9.90 18.68; Cl82 8.24 8.72 19.84; Cl83 8.25 11.08 17.54; Cl84 5.89 8.72 17.53; Cl85 5.91 11.06 19.86", "the saddle": "Ge42 7.11 6.95 14.01; Ge47 10.02 9.86 14.01; Ge50 9.06 7.91 15.15; Ge53 10.86 6.11 15.21; H74 7.81 9.16 16.04; Si81 7.59 9.38 17.56; Cl82 9.15 7.81 17.69; Cl83 8.29 11.34 17.26; Cl84 5.63 8.68 17.26; Cl85 7.46 9.51 19.65", "the path's end": "Ge42 7.12 6.98 13.99; Ge47 10.00 9.84 13.99; Ge50 9.03 7.94 15.19; Ge53 10.80 6.17 15.26; H74 7.85 11.81 17.29; Si81 7.48 12.21 18.65; Cl82 8.47 8.52 17.24; Cl83 6.13 13.74 18.58; Cl84 6.65 10.66 19.65; Cl85 9.15 12.84 19.63"}, "run_times": ["search for the step's paths with the learned potential PET-MAD and D3(BJ) (85 atoms): 1,484 s on 16 vCPUs (AMD EPYC).", "first guesses at the step's saddles with the learned potential PET-MAD and D3(BJ) (85 atoms): 259 s on 16 vCPUs (AMD EPYC).", "searches for saddles and their ends with a learned potential, and not DFT, 3 runs (85 atoms): 20 to 59 s each on one shared H100.", "relaxations with a learned potential, and not DFT, 2 runs (80 to 85 atoms): 10 to 21 s each on one shared H100.", "checks of the proposed structures with the learned potential PET-MAD and D3(BJ), 2 runs (85 atoms): 38 to 98 s each on 8 vCPUs (AMD EPYC, Intel Xeon).", "r²SCAN+rVV10 relaxation in our DFT code, with the learned potential PET-MAD choosing the steps, 7 runs (80 to 85 atoms): 43 to 153 s each on 16 vCPUs (AMD EPYC, Intel Xeon).", "r²SCAN+rVV10 single point in our DFT code, with a search for lower electronic states, 10 runs (80 to 85 atoms): 113 to 632 s each on 16 vCPUs (AMD EPYC, Intel Xeon).", "r²SCAN+rVV10 relaxation of a molecule in our DFT code, with the learned potential PET-MAD choosing the steps, 2 runs (5 atoms): 17 to 24 s each on 8 vCPUs (AMD EPYC).", "r²SCAN+rVV10 single point of a molecule in our DFT code, with a search for lower electronic states, 4 runs (5 atoms): 17 to 39 s each on 8 vCPUs (AMD EPYC, AMD EPYC 9755, Intel Xeon).", "r²SCAN+rVV10 search for saddles and their ends in our DFT code, with the learned potential PET-MAD choosing the steps (85 atoms): 3,092 s on 16 vCPUs (Intel Xeon).", "search for the lowest product with the learned potential PET-MAD and D3(BJ) (85 atoms): 146 s on 16 vCPUs (AMD EPYC).", "rev-vdW-DF2 single point of a molecule in our DFT code, with a search for lower electronic states, 2 runs (5 atoms): 14 to 32 s each on 8 vCPUs (AMD EPYC, Intel Xeon).", "RPBE single point of a molecule in our DFT code, with a search for lower electronic states, 2 runs (5 atoms): 7 to 18 s each on 8 vCPUs (AMD EPYC, Intel Xeon).", "HSE06-D3(BJ) single point of a molecule in our DFT code, with a search for lower electronic states, 2 runs (5 atoms): 18 to 38 s each on 8 vCPUs (AMD EPYC, Intel Xeon).", "ωB97M-V single point of a molecule in our DFT code, with a search for lower electronic states, 2 runs (5 atoms): 68 to 130 s each on 8 vCPUs (AMD EPYC, AMD EPYC 9755).", "rev-vdW-DF2 single point in our DFT code, with a search for lower electronic states (80 atoms): 61 s on 16 vCPUs (AMD EPYC).", "RPBE single point in our DFT code, with a search for lower electronic states (80 atoms): 61 s on 16 vCPUs (AMD EPYC).", "HSE06-D3(BJ) single point in our DFT code, with a search for lower electronic states (80 atoms): 19 s on one H200.", "ωB97M-V single point in our DFT code, with a search for lower electronic states (80 atoms): 48 s on one H200.", "r²SCAN+rVV10 single point in our DFT code, with a search for lower electronic states (80 atoms): 143 s on 32 vCPUs (AMD EPYC).", "rev-vdW-DF2 single points on 4 structures in our DFT code, with a search for lower electronic states (85 atoms): 486 s on 16 vCPUs (AMD EPYC).", "RPBE single points on 4 structures in our DFT code, with a search for lower electronic states (85 atoms): 308 s on 16 vCPUs (AMD EPYC).", "HSE06-D3(BJ) single points on 4 structures in our DFT code, with a search for lower electronic states (85 atoms): 88 s on one H100.", "ωB97M-V single points on 4 structures in our DFT code, with a search for lower electronic states (85 atoms): 234 s on one H100.", "r²SCAN+rVV10 single points on 4 structures in our DFT code, with a search for lower electronic states (85 atoms): 567 s on 32 vCPUs (AMD EPYC).", "r²SCAN+rVV10 force constants by finite differences in our DFT code, 5 runs (80 to 85 atoms): 410 to 2,242 s each on 16 vCPUs (AMD EPYC, Intel Xeon).", "r²SCAN+rVV10 force constants by finite differences in our DFT code, 2 runs (5 atoms): 68 to 162 s each on 8 vCPUs (AMD EPYC, Intel Xeon).", "single points of a molecule or a capped cluster in HSE06-D3(BJ), ωB97M-V, r²SCAN+rVV10, in a triple-zeta basis, in our DFT code, 7 runs (5 to 19 atoms): 4 to 57 s each on 8 vCPUs (AMD EPYC, AMD EPYC 9755).", "CCSD(T) of a molecule or a capped cluster in a triple-zeta basis, with MP2 in a quadruple-zeta one, in our DFT code, 2 runs (14 atoms): 83 to 112 s each on 16 vCPUs (AMD EPYC 9755, Intel Xeon).", "CCSD(T) of a molecule or a capped cluster in a triple-zeta basis, with MP2 in a quadruple-zeta one, in our DFT code, 2 runs (5 atoms): 10 to 16 s each on 8 vCPUs (AMD EPYC).", "CCSD(T) of a molecule or a capped cluster in a triple-zeta basis, with MP2 in a quadruple-zeta one, in our DFT code, 3 runs (19 atoms): 74 to 137 s each on 32 vCPUs (AMD EPYC, Intel Xeon)."]}